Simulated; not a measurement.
{"formula": "Y3Sc2", "space_group": "R-3m", "property": "magnetic ground state among collinear orders", "method": {"name": "r²SCAN", "program": "dft", "known_error": "On metals with no moment on V to Ni or in an f shell in our tests, it told rightly whether a magnet has a net moment or is an antiferromagnet in 4 of 7, gave moments to 7 of 18 that have no magnetic order, and made weak magnets' moments several times too large. Its competing phases and elements may have used any of our builds. Put on one zero, their energies agreed within 0.13 meV per atom in nine of ten, but about one magnetic run in fifty ended in another state."}, "notes": ["The moments are spins alone, and a site's is that within a sphere whose radius is about 0.4 of its atom's shortest bond.", "r²SCAN can give a metal moments that are too large, or that the real one lacks, and can choose the wrong order."], "caution": "Some of these results are doubtful; see the notes after them.", "values": {"magnetic_order": "antiferromagnetic", "kind_of_order_is_decided_in_this_method": true, "net_moment_μB_per_formula_unit": 0.0, "site_moments_μB": {"Sc": [0.73, -0.73]}, "list_of_orders": [{"order": "the ground state's order (spins opposed in none of the Sc–Sc pairs at 3.50 Å, all at 6.03 Å and none at 6.07 Å)", "energy_meV_per_magnetic_atom": -35}, {"order": "parallel spins", "energy_meV_per_magnetic_atom": 0}, {"order": "spins opposed in none of the Sc–Y2 pairs at 3.44 Å, all of the Sc–Y1 pairs at 3.48 Å, none of the Sc–Sc pairs at 3.50 Å, none of the Y2–Y2 pairs at 3.63 Å, none of the Sc–Sc pairs at 6.03 Å and none at 6.07 Å (0.2 μB on only 2/3 of the Y and 0.4 μB on only half of the Sc)", "energy_meV_per_magnetic_atom": 23}]}, "structure": {"cell": {"a": 3.502, "c": 42.703}, "sites": [["Y", "3a", 0, 0, 0], ["Y", "6c", 0, 0, 0.2021], ["Sc", "6c", 0, 0, 0.3991]], "relaxed_in": "r²SCAN", "starting_structure": "a calculated one from the Alexandria database"}, "ground_state": {"method": "r²SCAN", "program": "dft", "energy_above_hull_meV_per_atom": 88}, "notes_on_the_results": {"notes": ["By their coarse meshes of k-points, the list's energies can be several meV off.", "Another structure of this formula, one from Alexandria in space group C2/c, lies 49 meV per atom below the crystal.", "Spins are parallel out to 3.50 Å, and opposed in all of the Sc–Sc pairs at 5.97 Å and in none at 6.07 Å. The spins form (001) layers 5.6 to 8.6 Å apart, two up and two down.", "This is the lowest state found from 11 collinear starts. The list's distances and energies, per Sc, are from rougher runs with fewer k-points, on the structure relaxed from parallel spins. With the two compared states relaxed and with the full k-points, this state lies 36 meV per Sc below parallel spins. The list leaves out further states, from −23 up.", "By our own fit to the orders' energies, the couplings compete. So a non-collinear order, which this search leaves out, may be lower."]}}